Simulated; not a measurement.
{"formula": "Na2CeVF8", "space_group": "P2/m", "property": "magnetic ground state among collinear orders", "method": {"name": "r²SCAN+U (U = 1 eV on Ce and 1 eV on V)", "program": "dft", "known_error": "On oxides and halides with a U in our tests, it told rightly whether a magnet has a net moment or is an antiferromagnet in 158 of 184, missed measured ordered moments by 0.3 μB on average, and gave an order to 10 of 11 that really have none."}, "notes": ["The moments are spins alone, and a site's is that within a sphere whose radius is about 0.4 of its atom's shortest bond.", "The electrons with a U may settle in several states, and this is the lowest that a search found in this cell. The moment on Ce is the spin alone, without the orbital moment, which opposes the spin and is usually larger.", "In our tests on five chlorides and bromides, the gap in r²SCAN with a U was up to 1.5 eV too narrow. We have tested no fluoride, whose gap may be several eV too narrow."], "caution": "Some of these results are doubtful; see the notes after them.", "values": {"magnetic_order": "ferromagnetic", "kind_of_order_is_decided_in_this_method": false, "net_moment_μB_per_formula_unit": 3.0, "magnetisation_T": 0.22, "site_moments_μB": {"Ce": 0.94, "V": 1.52}, "list_of_orders": [{"order": "spins opposed in none of the V–V pairs at 4.20 Å, all at 5.37 Å and none at 7.17 Å", "energy_meV_per_magnetic_atom": -0.7}, {"order": "spins opposed in all of the V–V pairs at 4.20 Å, none at 5.37 Å and none at 7.17 Å", "energy_meV_per_magnetic_atom": -0.6}, {"order": "spins opposed in all of the V–V pairs at 4.20 Å, all at 5.37 Å and none at 7.17 Å", "energy_meV_per_magnetic_atom": -0.5}, {"order": "parallel spins", "energy_meV_per_magnetic_atom": 0}, {"order": "Ce opposed to V", "energy_meV_per_magnetic_atom": 1.0}]}, "structure": {"cell": {"a": 4.198, "b": 7.168, "c": 5.367, "beta": 92.67}, "sites": [["Na", "2i", 0, 0.2706, 0], ["Ce", "1g", 0.5, 0, 0.5], ["V", "1h", 0.5, 0.5, 0.5], ["F", "2m", 0.0346, 0, 0.253], ["F", "2n", 0.1296, 0.5, 0.2819], ["F", "4o", 0.3973, 0.2823, 0.7186]], "relaxed_in": "r²SCAN+U (U = 1 eV on Ce and 1 eV on V)", "starting_structure": "a calculated one from the Alexandria database"}, "ground_state": {"method": "r²SCAN+U", "program": "dft", "energy_above_hull_meV_per_atom": 81}, "notes_on_the_results": {"notes": ["By their coarse meshes of k-points, the list's energies can be several meV off.", "The magnetic order is undecided, since the lowest states are too close to rank with confidence. One of them has opposed spins and no net moment, and the values are for another.", "This is the lowest state found from 14 collinear starts. The list's distances and energies, per Ce or V atom, are from rougher runs with fewer k-points, on the structure relaxed from parallel spins. With the full k-points, and relaxed only where that promised a gain, the best other state lies within 0.1 meV per Ce or V atom of it. In the rougher runs, an opposed order at +1.0 meV per Ce or V atom has a gap in r²SCAN+U that is 0.19 eV wider than parallel spins'. The list leaves out further states, from +0.4 up."]}}